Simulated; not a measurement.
{"material": "ZrO2 with Ga on 3.12% of the cation sites and Ta on 3.12% of the cation sites, stress-free", "wanted": "its permittivity, stiffness and piezoelectric constants", "series": ["Fluorite oxides with 1 Ga on cation sites and 1 Ta on cation sites, in a cell of 32 formula units, stress-free: the host changes", "ZrO2 with 1 X on cation sites and 1 Ta on cation sites, in a cell of 32 formula units, stress-free: the element X changes", "ZrO2 with 1 Ga on cation sites and 1 X on cation sites, in a cell of 32 formula units, stress-free: the element X changes", "ZrO2 with n Ga on cation sites and n Ta on cation sites, in a cell of 32 formula units, stress-free: the number n changes"], "method": "Plane-wave PAW DFT in our DFT code, at 0 K, in a neutral periodic cell of 32 formula units, Zr30GaTaO64, with a smooth cutoff centred at 570 eV (510 in HSE06). Structures were searched with the learned potential PET-MAD, and relaxed on the forces of r²SCAN+rVV10. The cations are in one fixed quasi-random arrangement. The search for the tetragonal phase leans against forms in which Hf and Zr lose their eighth bond, so such a form can lie lower. The cell's edges are relaxed and its angles held, but for the monoclinic one. Values in r²SCAN, PBEsol, LDA and HSE06 are each relaxed again in that functional, on its own lattice. Gaps are between the last filled and the first empty level on four k-points that include Γ, after a search for lower electronic states. Optical permittivities and Born charges are by perturbation theory, on k-points that our DFT code refines. The ions' harmonic response, the stiffness and the Berry phases are by finite differences on the k-point (¼, ¼, ¼), and in HSE06 on those four points.", "definitions": "Permittivities are relative and at fixed strain, stiffnesses are at fixed field, and piezoelectric constants are the proper ones. All are those of one domain, with no part from moving walls, hopping defects or a change of phase. Axes 1, 2 and 3 are x, y and z, which lie along or near each cell's a, b and c. In the polar phase a is the long axis, and c points along the polarisation as counted from the fluorite structure. The tetragonal phase has a cell like the fluorite's, and its fourfold axis is that of its largest shift, which is usually a. d33f is along c, with the plane across it clamped. A mean is a third of the trace. The effective polar frequency is that at which one vibration with all the Born charges' strength would give the ions' part of the permittivity. The shifts are means along axis 3, for a field or a strain along it, and linearity is tested only there. Coordinations are Hoppe's effective ones.", "known_errors": ["Mean errors of r²SCAN+rVV10 against measurements at room temperature, with marks that were set beforehand: monoclinic and polar fluorites' static permittivity, 17% on 4 values (mark 25%); bulk yttria-stabilised zirconia's static permittivity, 21% on 4 values (mark 20%) and 44% on 1 change with doping, which misses; doped tetragonal and cubic films' static permittivity, 41% on 6 values (mark 25%), which misses; yttria-stabilised zirconia's optical permittivity, 9% on 1 value (mark 10%).", "For HfO2 and its alloys alone, the sizes were off by these amounts: static permittivity −31 to +145% (8 values).", "For ZrO2 and its alloys alone, the sizes were off by these amounts: static permittivity −11 to +27% (6 values); optical permittivity +9% (1 value).", "Laboratories differ by up to about half on these permittivities. Stiffnesses, piezoelectric constants, strained films and uncompensated vacancies weren't checked against measurements.", "Against denser k-meshes, in one or two doped cells, the semilocal permittivities, stiffnesses and e33 moved by 0.2% at most, and the shears' e by under 2%, but the one k-point splits tetragonal HfO2's two equal principal values by up to 6%.", "In 16 polar cells VASP, along our DFT code's patterns of shifts, differed on average by 2.9% in the ions' part of ε33, 3.7% in e33 and 0.6% in C33.", "In 3 doped hafnias, the standard deviation between two or three quasi-random arrangements was 0 to 2% in the monoclinic phase's mean static permittivity, 1 to 5% in the polar one's, 18 to 39% in the tetragonal one's and 7 to 43% in e33.", "In 5 doped zirconias, the standard deviation between two or three quasi-random arrangements was 0 to 1% in the monoclinic phase's mean static permittivity, 1 to 10% in the polar one's, 2 to 7% in the tetragonal one's and 3 to 32% in e33."], "doubts": ["Some of these results are doubtful; see the notes after them."], "phases": {"polar orthorhombic (Pca2₁)": {"mean_static_permittivity": {"r²SCAN+rVV10": 25.6, "r²SCAN": 26.5, "PBEsol": 26.9, "LDA": 25.1, "HSE06": 25.5}, "static_permittivity_11_22_33": {"r²SCAN+rVV10": [21.4, 27.6, 27.8], "r²SCAN": [21.8, 28.9, 29.0], "PBEsol": [22.7, 29.6, 28.5], "LDA": [21.4, 27.3, 26.5], "HSE06": [20.9, 27.7, 27.8]}, "mean_optical_permittivity": {"r²SCAN+rVV10": 5.06, "r²SCAN": 5.03, "PBEsol": 5.52, "LDA": 5.51, "HSE06": 4.68}, "e33_C_per_m2": {"r²SCAN+rVV10": -1.79, "r²SCAN": -1.64, "PBEsol": -1.67, "LDA": -1.87, "HSE06": -1.55}, "e31_C_per_m2": {"r²SCAN+rVV10": -2.1, "r²SCAN": -2.43, "PBEsol": -1.95, "LDA": -1.53, "HSE06": -2.49}, "e32_C_per_m2": {"r²SCAN+rVV10": -2.09, "r²SCAN": -2.09, "PBEsol": -1.95, "LDA": -1.87, "HSE06": -1.97}, "e15_C_per_m2": {"r²SCAN+rVV10": -0.31, "r²SCAN": -0.38, "PBEsol": -0.31, "LDA": -0.23, "HSE06": -0.41}, "e24_C_per_m2": {"r²SCAN+rVV10": 0.78, "r²SCAN": 0.79, "PBEsol": 0.83, "LDA": 0.82, "HSE06": 0.69}, "d33_pm_per_V": {"r²SCAN+rVV10": -2.6, "r²SCAN": -1.9, "PBEsol": -2.5, "LDA": -3.4, "HSE06": -1.7}, "d31_pm_per_V": {"r²SCAN+rVV10": -4.0, "r²SCAN": -5.9, "PBEsol": -3.7, "LDA": -1.7, "HSE06": -6.4}, "d32_pm_per_V": {"r²SCAN+rVV10": -3.3, "r²SCAN": -3.0, "PBEsol": -3.1, "LDA": -3.0, "HSE06": -2.5}, "d15_pm_per_V": {"r²SCAN+rVV10": -3.7, "r²SCAN": -5.0, "PBEsol": -4.0, "LDA": -2.6, "HSE06": -5.5}, "d24_pm_per_V": {"r²SCAN+rVV10": 9.4, "r²SCAN": 9.8, "PBEsol": 10.7, "LDA": 10.0, "HSE06": 8.1}, "d33f_pm_per_V": {"r²SCAN+rVV10": -4.75, "r²SCAN": -4.31, "PBEsol": -4.58, "LDA": -5.0, "HSE06": -3.94}, "C11_C22_C33_GPa": {"r²SCAN+rVV10": [350, 378, 376], "r²SCAN": [322, 378, 380], "PBEsol": [343, 367, 364], "LDA": [384, 385, 374], "HSE06": [318, 394, 396]}, "C23_C13_C12_GPa": {"r²SCAN+rVV10": [123, 101, 132], "r²SCAN": [124, 92, 120], "PBEsol": [123, 104, 133], "LDA": [130, 121, 155], "HSE06": [128, 90, 119]}, "C44_C55_C66_GPa": {"r²SCAN+rVV10": [83, 84, 119], "r²SCAN": [82, 77, 113], "PBEsol": [78, 79, 114], "LDA": [82, 89, 124], "HSE06": [85, 75, 114]}, "Hill_bulk_and_shear_moduli_GPa": {"r²SCAN+rVV10": [202, 105], "r²SCAN": [194, 101], "PBEsol": [199, 100], "LDA": [217, 106], "HSE06": [196, 103]}, "gap_eV": {"r²SCAN+rVV10": 4.11, "r²SCAN": 4.13, "PBEsol": 3.61, "LDA": 3.6, "HSE06": 5.3}, "lattice_constants_A": {"r²SCAN+rVV10": [5.27, 5.048, 5.073], "r²SCAN": [5.288, 5.059, 5.087], "PBEsol": [5.256, 5.039, 5.062], "LDA": [5.21, 5.004, 5.022], "HSE06": [5.272, 5.045, 5.073]}, "what_explains_them_in_r²SCAN+rVV10": {"volume_per_cation_site_A3": 33.74, "density_g_per_cm3": 6.17, "by_element": {"Ga": {"coordination": 5.5, "bond_A": 2.018, "bader_charge_e": 2.01, "mean_born_charge_e": 3.69, "shift_against_O_pm_per_MV_per_cm": 0.62, "shift_against_O_pm_per_percent_of_strain": -0.67}, "Zr": {"coordination": 6.7, "bond_A": 2.143, "bader_charge_e": 2.69, "mean_born_charge_e": 5.37, "shift_against_O_pm_per_MV_per_cm": 0.94, "shift_against_O_pm_per_percent_of_strain": -1.28}, "Ta": {"coordination": 6.5, "bond_A": 2.041, "bader_charge_e": 3.04, "mean_born_charge_e": 6.33, "shift_against_O_pm_per_MV_per_cm": 0.89, "shift_against_O_pm_per_percent_of_strain": -1.22}, "O": {"coordination": 3.4, "bond_A": 2.134, "bader_charge_e": -1.34, "mean_born_charge_e": -2.67}}, "largest_shear_stress_that_the_held_shape_leaves_GPa": 0.7, "anions'_mean_polar_shift_A": 0.274, "effective_polar_frequency_per_cm": 302, "ions'_part_of_the_permittivity_33": {"linear": 22.8, "between fields of ±1 MV/cm": 22.9}, "with_the_ions_clamped": {"e33_C_per_m2": 0.65, "C33_GPa": 429}, "ions'_part_of_e33_C_per_m2": {"linear": -2.44, "between strains of ±0.5%": -2.44}}}, "tetragonal (P4₂/nmc)": {"mean_static_permittivity": {"r²SCAN+rVV10": 53.0, "r²SCAN": 70.6, "PBEsol": 56.8, "LDA": 45.6, "HSE06": 65.0}, "static_permittivity's_principal_values": {"r²SCAN+rVV10": [18.5, 68.3, 72.3], "r²SCAN": [18.4, 93.5, 100.1], "PBEsol": [19.9, 72.4, 78.2], "LDA": [20.9, 51.9, 64.1], "HSE06": [18.5, 82.4, 94.0]}, "mean_optical_permittivity": {"r²SCAN+rVV10": 5.09, "r²SCAN": 5.05, "PBEsol": 5.57, "LDA": 5.58, "HSE06": 4.71}, "Hill_bulk_and_shear_moduli_GPa": {"r²SCAN+rVV10": [189, 67]}, "gap_eV": {"r²SCAN+rVV10": 4.37, "r²SCAN": 4.43, "PBEsol": 3.87, "LDA": 3.8, "HSE06": 5.64}, "lattice_constants_A": {"r²SCAN+rVV10": [5.206, 5.072, 5.074], "r²SCAN": [5.24, 5.084, 5.085], "PBEsol": [5.184, 5.061, 5.063], "LDA": [5.11, 5.022, 5.028], "HSE06": [5.219, 5.068, 5.068]}, "share_of_Hf_and_Zr_with_eight_bonds_of_those_that_vacancies_allow": {"r²SCAN+rVV10": 1.0, "r²SCAN": 1.0, "PBEsol": 1.0, "LDA": 1.0, "HSE06": 1.0}, "what_explains_them_in_r²SCAN+rVV10": {"volume_per_cation_site_A3": 33.5, "density_g_per_cm3": 6.214, "by_element": {"Ga": {"coordination": 4.0, "bond_A": 1.896, "bader_charge_e": 1.99, "mean_born_charge_e": 3.34, "shift_against_O_pm_per_MV_per_cm": 2.98}, "Zr": {"coordination": 6.6, "bond_A": 2.149, "bader_charge_e": 2.7, "mean_born_charge_e": 5.44, "shift_against_O_pm_per_MV_per_cm": 3.19}, "Ta": {"coordination": 5.1, "bond_A": 1.976, "bader_charge_e": 3.02, "mean_born_charge_e": 6.32, "shift_against_O_pm_per_MV_per_cm": 8.01}, "O": {"coordination": 3.2, "bond_A": 2.133, "bader_charge_e": -1.34, "mean_born_charge_e": -2.7}}, "largest_shear_stress_that_the_held_shape_leaves_GPa": 0.4, "anions'_mean_tetragonal_shift_along_a_b_c_A": [0.28, 0.01, 0.05], "effective_polar_frequency_per_cm": 199, "ions'_part_of_the_permittivity_33": {"linear": 64.8, "between fields of ±1 MV/cm": 81.2}}}, "monoclinic (P2₁/c)": {"mean_static_permittivity": {"r²SCAN+rVV10": 20.1, "r²SCAN": 20.4, "PBEsol": 20.9, "LDA": 19.8, "HSE06": 19.6}, "static_permittivity's_principal_values": {"r²SCAN+rVV10": [16.4, 21.1, 22.7], "r²SCAN": [16.9, 21.3, 23.0], "PBEsol": [17.2, 21.8, 23.8], "LDA": [16.2, 20.7, 22.5], "HSE06": [16.6, 20.3, 22.0]}, "mean_optical_permittivity": {"r²SCAN+rVV10": 4.9, "r²SCAN": 4.86, "PBEsol": 5.32, "LDA": 5.31, "HSE06": 4.52}, "Hill_bulk_and_shear_moduli_GPa": {"r²SCAN+rVV10": [171, 90]}, "gap_eV": {"r²SCAN+rVV10": 4.03, "r²SCAN": 4.04, "PBEsol": 3.49, "LDA": 3.49, "HSE06": 5.19}, "lattice_constants_A": {"r²SCAN+rVV10": [5.294, 5.117, 5.206], "r²SCAN": [5.334, 5.141, 5.199], "PBEsol": [5.296, 5.116, 5.189], "LDA": [5.239, 5.073, 5.161], "HSE06": [5.325, 5.137, 5.174]}, "what_explains_them_in_r²SCAN+rVV10": {"angles_deg": [90.0, 90.0, 99.0], "volume_per_cation_site_A3": 34.83, "density_g_per_cm3": 5.976, "by_element": {"Ga": {"coordination": 5.7, "bond_A": 2.025, "bader_charge_e": 2.02, "mean_born_charge_e": 3.72, "shift_against_O_pm_per_MV_per_cm": 0.84}, "Zr": {"coordination": 6.7, "bond_A": 2.139, "bader_charge_e": 2.68, "mean_born_charge_e": 5.3, "shift_against_O_pm_per_MV_per_cm": 0.57}, "Ta": {"coordination": 6.5, "bond_A": 2.041, "bader_charge_e": 3.03, "mean_born_charge_e": 6.27, "shift_against_O_pm_per_MV_per_cm": 0.6}, "O": {"coordination": 3.4, "bond_A": 2.133, "bader_charge_e": -1.34, "mean_born_charge_e": -2.64}}, "largest_shear_stress_that_the_held_shape_leaves_GPa": 0.4, "effective_polar_frequency_per_cm": 346, "ions'_part_of_the_permittivity_33": {"linear": 16.0, "between fields of ±1 MV/cm": 16.0}}}}, "changes": {"from": "ZrO2, stress-free", "the polar phase's mean static permittivity": {"r²SCAN+rVV10": 0.6, "r²SCAN": 0.7, "PBEsol": 0.5, "LDA": 0.6, "HSE06": 0.7, "methods_agree_on_the_sign": "yes"}, "the polar phase's e33, in C/m²": {"r²SCAN+rVV10": -0.13, "r²SCAN": -0.16, "PBEsol": -0.11, "LDA": -0.09, "HSE06": -0.14, "methods_agree_on_the_sign": "yes"}, "the polar phase's d33 with its plane clamped, in pm/V": {"r²SCAN+rVV10": -0.32, "r²SCAN": -0.41, "PBEsol": -0.29, "LDA": -0.24, "HSE06": -0.38, "methods_agree_on_the_sign": "yes"}, "the tetragonal phase's mean static permittivity": {"r²SCAN+rVV10": 4.3, "r²SCAN": 13.8, "PBEsol": 5.3, "LDA": 5.4, "HSE06": 12.7, "methods_agree_on_the_sign": "yes"}, "the monoclinic phase's mean static permittivity": {"r²SCAN+rVV10": 0.3, "r²SCAN": 0.3, "PBEsol": 0.3, "LDA": 0.3, "HSE06": 0.4, "methods_agree_on_the_sign": "yes"}}, "r²SCAN+rVV10_structure_of_the_polar_phase": {"cell_A": [[10.54, 0.0, 0.0], [0.0, 10.096, 0.0], [0.0, 0.0, 10.145]], "fractional_positions": {"Ga": "0.9769 0.0028 0.9896", "Zr": "0.9839 0.9905 0.5017; 0.0137 0.7629 0.7561; 0.0164 0.7621 0.2475; 0.9855 0.4909 0.9999; 0.9872 0.4929 0.4984; 0.0149 0.2561 0.7485; 0.0161 0.2525 0.2461; 0.7644 0.9909 0.7509; 0.7703 0.9931 0.2463; 0.7397 0.7602 0.0015; 0.7345 0.7592 0.4996; 0.7669 0.4912 0.2505; 0.7345 0.2568 0.0010; 0.7361 0.2584 0.4991; 0.4874 0.9905 0.9996; 0.4846 0.9917 0.5009; 0.5119 0.7573 0.7483; 0.5171 0.7577 0.2506; 0.4844 0.4911 0.0022; 0.4837 0.4931 0.4993; 0.5148 0.2587 0.7512; 0.5155 0.2584 0.2514; 0.2630 0.9914 0.7542; 0.2670 0.9896 0.2509; 0.2350 0.7591 0.0026; 0.2321 0.7581 0.5024; 0.2642 0.4913 0.7514; 0.2636 0.4904 0.2500; 0.2330 0.2521 0.0001; 0.2350 0.2573 0.4997", "Ta": "0.7667 0.4914 0.7497", "O": "0.8611 0.8522 0.8689; 0.8829 0.8550 0.6226; 0.8654 0.8553 0.3714; 0.8956 0.8650 0.1166; 0.9275 0.5865 0.8157; 0.8118 0.5876 0.5789; 0.9320 0.5922 0.3235; 0.8193 0.5927 0.0724; 0.8581 0.3613 0.8694; 0.8840 0.3600 0.6261; 0.8659 0.3559 0.3739; 0.8856 0.3559 0.1217; 0.9316 0.0915 0.8220; 0.8164 0.0917 0.5730; 0.9337 0.0907 0.3249; 0.8193 0.0925 0.0684; 0.6148 0.8865 0.8737; 0.6335 0.8943 0.6243; 0.6165 0.8938 0.3746; 0.6403 0.8922 0.1241; 0.6857 0.6479 0.8139; 0.5646 0.6621 0.5676; 0.6838 0.6578 0.3217; 0.5698 0.6585 0.0685; 0.6187 0.3985 0.8715; 0.6407 0.3984 0.6291; 0.6156 0.3936 0.3769; 0.6348 0.3935 0.1249; 0.6805 0.1579 0.8224; 0.5662 0.1632 0.5696; 0.6858 0.1604 0.3189; 0.5677 0.1590 0.0710; 0.3636 0.8561 0.8751; 0.3828 0.8562 0.6263; 0.3660 0.8543 0.3760; 0.3929 0.8565 0.1242; 0.4319 0.5911 0.8216; 0.3164 0.5911 0.5727; 0.4333 0.5892 0.3196; 0.3178 0.5896 0.0722; 0.3656 0.3555 0.8755; 0.3862 0.3576 0.6252; 0.3649 0.3566 0.3754; 0.3847 0.3540 0.1253; 0.4337 0.0898 0.8199; 0.3157 0.0893 0.5711; 0.4358 0.0903 0.3221; 0.3194 0.0875 0.0695; 0.1078 0.8994 0.8883; 0.1319 0.8935 0.6316; 0.1152 0.8939 0.3802; 0.1498 0.8774 0.1378; 0.1791 0.6606 0.8214; 0.0639 0.6601 0.5735; 0.1814 0.6553 0.3264; 0.0679 0.6535 0.0719; 0.1126 0.3926 0.8733; 0.1357 0.3939 0.6232; 0.1140 0.3908 0.3729; 0.1347 0.3881 0.1227; 0.1844 0.1623 0.8167; 0.0657 0.1597 0.5704; 0.1847 0.1585 0.3199; 0.0677 0.1471 0.0690"}}, "notes_on_the_results": {"doubts": ["The tetragonal phase's ions don't respond linearly to fields of ±1 MV/cm in r²SCAN+rVV10, so its linear values may hold only for much smaller ones."]}, "run_times": ["one phase's search with PET-MAD, and its r²SCAN+rVV10 relaxations in our DFT code, 6 runs (96 atoms): 206 to 551 s each on 8 vCPUs (AMD EPYC).", "r²SCAN+rVV10 relaxations and responses to fields and strains, for 3 phases, in our DFT code (96 atoms): 2,846 s on 16 vCPUs (AMD EPYC).", "the phases relaxed again in r²SCAN, in our DFT code, with steps from PET-MAD (96 atoms): 287 s on 8 vCPUs (AMD EPYC).", "r²SCAN relaxations and responses to fields and strains, for 3 phases, in our DFT code (96 atoms): 1,483 s on 16 vCPUs (AMD EPYC).", "the phases relaxed again in PBEsol, in our DFT code, with steps from PET-MAD (96 atoms): 146 s on 8 vCPUs (AMD EPYC).", "PBEsol relaxations and responses to fields and strains, for 3 phases, in our DFT code (96 atoms): 1,178 s on 16 vCPUs (AMD EPYC).", "the phases relaxed again in LDA, in our DFT code, with steps from PET-MAD (96 atoms): 186 s on 8 vCPUs (AMD EPYC).", "LDA relaxations and responses to fields and strains, for 3 phases, in our DFT code (96 atoms): 862 s on 16 vCPUs (AMD EPYC).", "HSE06 relaxations and responses to fields and strains, for 3 phases, in our DFT code (96 atoms): 373 s on one H200."]}